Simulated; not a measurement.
{"formula": "Ba3Au2", "space_group": "R-3m", "property": "electric field gradients and quadrupole couplings", "method": {"name": "r²SCAN+rVV10", "program": "dft", "known_error": "These runs use's own PAW data, which differ from the ground state's."}, "notes": ["The gradients are for atoms at rest. Vzz is the tensor's principal value of largest size. A coupling is the size of eQVzz/h, for the isotope's tabulated quadrupole moment Q (Stone, IAEA, INDC(NDS)-0833, 2021). A site's number counts its element's sites in the structure's order.", "Spin–orbit coupling is left out, which can move the gradients at and beside Au. In our tests it moved some heavy elements' by next to nothing, and Bi's in Bi₂Se₃ by over half."], "caution": "Some of these results are doubtful; see the notes after them.", "values": {"sites": {"Ba1": {"Vzz_1e21_V_per_m2": -2.34, "asymmetry": 0.0, "isotope": "137Ba", "quadrupole_coupling_size_MHz": 13.4, "highest_NQR_line_MHz": 6.69}, "Ba2": {"Vzz_1e21_V_per_m2": 0.21, "asymmetry": 0.0, "isotope": "137Ba", "quadrupole_coupling_size_MHz": 1.18, "highest_NQR_line_MHz": 0.588}, "Au": {"Vzz_1e21_V_per_m2": 1.36, "asymmetry": 0.0, "Vzz_axis": "along c", "isotope": "197Au", "quadrupole_coupling_size_MHz": 17.9, "highest_NQR_line_MHz": 8.97}}}, "structure": {"cell": {"a": 4.672, "c": 34.19}, "sites": [["Ba", "3a", 0, 0, 0], ["Ba", "6c", 0, 0, 0.2246], ["Au", "6c", 0, 0, 0.3901]], "relaxed_in": "r²SCAN+rVV10", "starting_structure": "a calculated one from the Alexandria database"}, "ground_state": {"method": "r²SCAN+rVV10", "program": "dft", "energy_above_hull_meV_per_atom": 42, "magnetic_order": "none"}, "notes_on_the_results": {"notes": ["By Löwdin's projections in the DFT code, Au's d orbitals hold 9.70 electrons, and dxy + dx²−y² − (dxz + dyz)/2 − dz² is 0.00, with z along the axis of Vzz. These counts move charge from anions to cations, so they compare only between sites with like neighbours, and to about 0.03 electron. A positive imbalance makes Vzz more positive, but uneven p orbitals, which aren't counted, often outweigh it.", "The gradient at Au is less sure than the known error says. Those of linear gold(I) were 11 to 38% too small, and those of square-planar gold(III) up to 1.9 mm/s off, most of all where the measured one is near zero.", "At Ba1 and Ba2, a coarser mesh of k-points may change the gradient by up to a quarter, or by 0.04 × 10²¹ V/m² where it is small.", "The remaining notes are on the crystal's structure and ground state.", "The crystal lies 42 meV per atom above another structure of this formula, one from the Materials Project in space group R-3."]}, "run_times": {"this_property": ["r²SCAN+rVV10 single point with electric field gradients (5 atoms, 2,700 k-points): 2.3 min on 4 vCPUs (Intel Xeon).", "r²SCAN+rVV10 single point with electric field gradients on a coarser k-mesh as a check (5 atoms, 968 k-points): 56 s on 4 vCPUs (Intel Xeon).", "r²SCAN+rVV10 single point (5 atoms, 512 k-points): 30 s on 4 vCPUs (Intel Xeon).", "Together these used 15 vCPU-minutes."]}}